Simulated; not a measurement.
{"formula": "In3O3N", "space_group": "R-3m", "property": "Bader charges", "method": {"name": "r²SCAN, with Bader's analysis of the density", "program": "our DFT code", "known_error": "In our tests on over 100 crystals, our DFT code's and VASP's mean charges of an element differed by 0.01 e in the median, and by about 0.3 e at most, in perchlorates, where our DFT code's match a calculation with all the electrons."}, "notes": ["Sites are numbered by element in the order of the structure's list, and are given only where an element's atoms differ by 0.05 e or more.", "A Bader charge is not an oxidation state: in a salt it's usually smaller, and in an alloy it also counts how the atoms share the space.", "Our own script averages the atoms' charges, and gives any maximum of the density on a bond between two like atoms of a non-metal or metalloid to those atoms.", "The remaining notes are on the crystal's structure and ground state.", "The gap of an oxide of Zn, Cd, In or tetravalent Sn in r²SCAN is often half the real one."], "caution": "The crystal's structure or ground state is in some doubt; see the notes after the results.", "values": {"mean_charges_e": {"In": 1.82, "O": -1.31, "N": -1.53}, "charges_of_unlike_sites_e": {"In1": 1.93, "In2": 1.78, "In3": 1.82}, "mean_basin_volumes_Å3": {"In": 13.1, "O": 14.0, "N": 14.4}}, "structure": {"cell": {"a": 6.438, "c": 16.04}, "sites": [["In", "3a", 0, 0, 0], ["In", "6c", 0, 0, 0.3642], ["In", "9d", 0.5, 0, 0.5], ["O", "18h", 0.1578, 0.8422, 0.0815], ["N", "6c", 0, 0, 0.2333]], "relaxed_in": "r²SCAN", "starting_structure": "a calculated one from the Materials Project"}, "ground_state": {"method": "r²SCAN", "program": "our DFT code", "energy_above_hull_meV_per_atom": 42, "magnetic_order": "none"}, "notes_on_the_results": {"notes": ["The remaining notes are on the crystal's structure and ground state.", "Learned potentials relaxed some other structures of this formula and put them higher, and DFT didn't calculate them, so one may still be lower."]}, "run_times": {"this_property": ["Our DFT code, r²SCAN single point with Bader charges (14 atoms, 6×6×6 k-mesh): 15 s on 4 vCPUs (AMD EPYC)."]}}